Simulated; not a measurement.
{"film": "amorphous In–Ga–Zn oxide (In:Ga:Zn = 1:1:2)", "defect": "one added H", "method": "Plane-wave PAW DFT in VASP 6.6.1, with the potentials In_d, Ga_d_GW, Zn, O and H, at 450 eV, in a periodic amorphous cell of about 72 metal atoms, made self-consistent at the one k-point (¼, ¼, ¼). Each run begins with a rough one in PBEsol, which in a charged cell gives a BRMIX warning, as it starts from neutral atoms. Every run is a single point at a structure that r²SCAN relaxed in our DFT code, in a cell that a learned potential had quenched. A defect's structure is a minimum from a search about one site. It needn't be the lowest there, nor its charge the stable one. The cell has one defect for about 100 O, and a uniform background cancels any charge. Its O are matched to the perfect film's by the least movement, which also names any vacant site, and a distance from the defect is from the nearest of that site and its H. r²SCAN and LAK are meta-GGAs, and HSE06 is a screened hybrid. A shift is a core electron's binding energy, as XPS sees it, less its element's mean in the perfect cell. An initial-state shift has no hole, and is that of the depth of r²SCAN's 1s level, for the metals too. A shift with the hole comes from the cost in total energy of taking an electron from one atom's O 1s, In 3d, Ga 2p or Zn 2p shell and out of the cell, while the valence electrons relax, without spin, and the atoms and the other core electrons are held. That cost less the 1s level's depth is set against its mean over eight O, or two atoms of that metal, drawn at random from the perfect cell, and the difference is added to the initial-state shift. A defect's cell is aligned with the perfect one on the levels of the half of the atoms that lie furthest from the defect. The atoms described are any hydroxyl's O, the nearest metal to any H on metal and, where electrons are trapped, the nearby metal or pair of metals whose spheres gain most s electrons in r²SCAN. Beside an H, those must also match the metals that hold the electrons in our DFT code. If that leaves no O or no metal, the most changed one is added, which is that within 4 Å whose 1s level the defect moves most, up or down. In, Ga and Zn count as bonded to O within 2.65, 2.35 and 2.5 Å, and to H within 2.45, 2.2 and 2.25, and H to O within 1.3.", "film's_making": "The film is modelled by 8 cubic, periodic and stoichiometric cells of 162 atoms, with no surface and no hydrogen of their own. A learned potential cooled each from a melt, at 30 K/ps from 1,900 to 700 K, at no pressure. Most compositions were cooled more slowly, but those like this one then tend to crystallise. r²SCAN relaxed the cells to zero pressure, though a cube keeps a shear stress of about 1 GPa, and aged them: it put a vacancy (neutral, and +2) or a proton at each O, or a hydride beside each metal atom, relaxed, undid that and relaxed again, and kept any form that was over 0.04 eV lower with no O–O or metal–metal bond. A wider search can still find lower ones. A sputtered or ALD film isn't made so, and its structure may differ.", "known_errors": "An initial-state shift can have the wrong sign beside a defect: in our first 450 or so defects, r²SCAN's hole added 0.4 to 1.0 eV at a hydroxyl, and took 0.3 to 1.0 eV from a metal with trapped electrons, 0.2 ± 0.1 from a hydride's metal and 0.1 ± 0.2 from an O beside a vacancy. Beside a charged defect that was alone, with no free carriers, the shifts would be roughly 0.2 eV higher for each positive charge and lower for each negative one, which can be 100% of them, and that isn't added. The few drawn atoms leave the zero of the shifts with a hole unsure by about 0.04 eV, or 8% of a shift of 0.5 eV. In five defects' cells, a cutoff of 600 eV or four k-points moved r²SCAN's shifts by at most 0.01 eV, or 2% of their mean size. Between gases, such shifts were within about 5% of those of PySCF with all electrons, though each metal had only two or three gases. No larger cell was tried, and no second code has repeated a film.", "lab_check": "Against hydroxyls' measured O 1s shifts in eight crystalline hydroxides and oxyhydroxides, r²SCAN's were 14% (0.16 eV) off on average, mostly too small, which passes our bar of 25%. LAK's and HSE06's were 12% off. In amorphous InGaZnO₄, ZnGa₂O₄ and ZnAl₂O₄, seven separations of O 1s from a metal's line, less the same in that metal's own oxide, were 92% (0.23 eV) off in r²SCAN, which misses that bar, though the sources themselves scatter by 0.1 to 0.3 eV. The shifts of metal–metal bonds in GaSe and InSe had the right sign and were 33% too small, but are too few for a test. No shift at a vacancy or a hydride was checked.", "series": "XPS shifts: added H atoms in amorphous In–Ga–Zn oxide (In:Ga:Zn = 1:1:2)", "cell": {"name": "cell 4, site 85", "atoms_with_no_defect": "In18 Ga18 Zn36 O90", "side_Å": 12.73, "film's_density_g/cm³": 5.67}, "charge": "−1", "hydrogen_is": "a hydroxyl", "atoms_within_4_Å_of_the_defect_or_described_below,_by_their_numbers_in_this_cell,_xyz_in_Å": "H 162: 0.00 0.00 0.00; O 97: 0.27 0.93 0.00; O 109: -1.85 -0.16 1.49; Zn 54: 1.84 0.99 1.24; Zn 51: -1.18 1.63 1.49; In 2: -0.77 2.00 -1.72; O 145: -2.05 0.28 -1.88; Zn 48: -2.72 -0.58 -0.27; O 85: 0.90 -2.67 0.04; O 76: 0.51 0.75 -3.09; Zn 63: 2.27 0.35 -2.32; O 110: 3.02 -0.56 1.45; O 101: -1.96 2.83 -0.03; In 6: -0.93 -0.91 -3.24; O 116: 1.25 1.25 3.06; O 102: 2.95 1.70 -1.02; Zn 67: 2.80 -2.21 0.16; Zn 68: -1.39 -1.23 3.12; O 133: 3.40 -1.01 -1.31; O 155: 0.08 -2.53 2.92; Ga 20: 0.28 -3.59 1.48; O 135: 2.16 3.02 1.37; Zn 39: 0.60 -3.58 -1.65; Ga 22: 0.41 0.18 4.29", "about_this_form": ["Its H is bonded as at charge +1, and metals nearby trap the two further electrons. Except in Ga-rich films with no In, such forms nearly always lie over their site's form at +1 in HSE06, even with the Fermi level at the conduction edge.", "The film doesn't go back once this defect is undone, so its changes include a lasting rearrangement."], "atoms": [{"line": "O 1s of atom 97", "is": "a hydroxyl's O", "neighbours_(and_how_many_O_each_metal_has)": "Zn at 1.99 Å (4 O), Zn at 2.19 Å (5 O), In at 2.28 Å (6 O); H at 0.969 Å", "from_the_defect_Å": 0.97, "in_the_perfect_film": "Zn at 1.91 Å (4 O), Zn at 1.92 Å (5 O), In at 2.14 Å (6 O)", "moved_from_there_Å": 0.64, "initial-state_shift_in_r²SCAN_eV": 1.07, "of_which_the_change_from_the_perfect_film_eV": 1.55, "shift_with_the_hole_eV": {"r²SCAN": 1.7, "LAK": 1.85, "HSE06": 1.75}}, {"line": "Ga 2p of atom 22", "is": "a metal with a share of the trapped electrons", "neighbours": "O at 1.83, 1.92 and 1.92 Å; nearest metal Zn at 2.57 Å", "from_the_defect_Å": 4.31, "in_the_perfect_film": "O at 1.84, 1.85, 1.85 and 1.88 Å; nearest metal Zn at 3.04 Å", "moved_from_there_Å": 0.47, "s_electrons_gained_in_r²SCAN": 0.08, "initial-state_shift_in_r²SCAN_eV": 0.04, "of_which_the_change_from_the_perfect_film_eV": 0.12, "shift_with_the_hole_eV": {"r²SCAN": -0.51, "LAK": -0.54, "HSE06": -0.53}}, {"line": "Zn 2p of atom 68", "is": "a metal with a share of the trapped electrons", "neighbours": "O at 1.97, 2.01 and 2.11 Å; nearest metal Ga at 2.57 Å", "from_the_defect_Å": 3.63, "in_the_perfect_film": "O at 1.91, 1.95, 2.00 and 2.09 Å; nearest metal Zn at 2.95 Å", "moved_from_there_Å": 0.59, "s_electrons_gained_in_r²SCAN": 0.05, "initial-state_shift_in_r²SCAN_eV": 0.79, "of_which_the_change_from_the_perfect_film_eV": 0.44, "shift_with_the_hole_eV": {"r²SCAN": 0.09, "LAK": 0.06, "HSE06": 0.08}}], "other_atoms_within_4_Å": {"columns": "the atom (and its neighbours), its distance from the defect in Å, its initial-state shift in r²SCAN, and the change in that from the perfect film, in eV", "rows": ["O 109 (InZn3, was GaZn2) 2.38 -0.04 0.07", "Zn 54 (4 O) 2.43 0.12 0.22", "Zn 51 (5 O) 2.50 0.21 0.17", "In 2 (6 O) 2.75 0.07 0.31", "O 145 (In2Zn2) 2.79 0.55 0.05", "Zn 48 (4 O, was 3 O) 2.80 0.08 -0.78", "O 85 (GaZn2) 2.82 -0.01 0.35", "O 76 (In3Zn) 3.22 0.36 0.15", "Zn 63 (4 O) 3.26 -0.07 -0.02", "O 110 (InZn3) 3.40 0.17 0.29", "O 101 (InGaZn2) 3.45 0.46 0.33", "In 6 (5 O) 3.50 0.16 0.05", "O 116 (Ga2Zn) 3.53 -0.52 -0.16", "O 102 (In2GaZn, was In2Zn2) 3.55 -0.20 -0.07", "Zn 67 (4 O) 3.57 -0.25 0.30", "O 133 (In2Zn2) 3.79 -0.45 0.12", "O 155 (Ga2Zn) 3.86 0.00 -0.07", "Ga 20 (4 O) 3.90 -0.03 0.09", "O 135 (InGaZn2, was InGa2Zn) 3.96 0.04 0.00", "Zn 39 (4 O) 3.99 -0.23 0.18"]}, "initial-state_shifts_in_r²SCAN_of_the_cell's_89_O_other_than_a_hydroxyl's": {"mean_change_from_the_perfect_film_of_the_11_within_4_Å_eV": 0.1, "greatest_eV": {"here": 0.82, "at_the_same_sites_in_the_perfect_film": 0.8}, "number_over_+0.8_eV": {"here": 1, "at_the_same_sites_in_the_perfect_film": 0}}, "rough_addition_to_the_shifts_beside_the_defect_if_it_were_alone,_with_no_background_or_free_carriers,_as_a_point_charge_in_the_film's_calculated_static_permittivity_eV": -0.23, "mean_seconds_for_one_hole_on_16_vCPUs,_with_the_last_two_starting_from_r²SCAN's_orbitals": {"the start in PBEsol": 427, "r²SCAN": 568, "LAK": 615, "HSE06": 3143}, "run_times": ["r²SCAN ground state, with core levels and field gradients, in VASP, 2 runs (162 to 163 atoms): 534 to 636 s each on 16 vCPUs (Intel Xeon).", "single points with a core hole in r²SCAN, then LAK, then HSE06, in VASP, 3 runs (163 atoms): 4,693 to 4,862 s each on 16 vCPUs (AMD EPYC).", "LAK ground state, with core levels and field gradients, in VASP (163 atoms): 1,040 s on 16 vCPUs (AMD EPYC).", "HSE06 ground state, with core levels and field gradients, in VASP (163 atoms): 4,000 s on 16 vCPUs (AMD EPYC)."]}